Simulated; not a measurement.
{"material": "amorphous Hf₈₄Sr₁₆ oxide", "family": "amorphous high-κ oxides", "design": {"base": "Hf", "second": "Sr", "second_percent": 16, "third": null, "third_percent": 0, "fourth": null, "fourth_percent": 0, "nitrogen": 0}, "nominal_atomic_percent": {"Hf": 29.58, "O": 64.79, "Sr": 5.63}, "method": "One cell of this glass, which learned potentials quenched from the melt and DFT then relaxed. One cell's values scatter about the glass's. Springs kept the hot anions from pairing. So fast a quench leaves more disorder than a real glass has, and the composition may really crystallise or unmix. VASP then calculated the cells in r²SCAN+rVV10 at one k-point, without spin. A cell counts as relaxed if no force is over 0.15 eV/Å. A learned potential proposes how the ions follow a strain or a field, and directions in which it slides are pinned. That can leave one cell's modulus a fifth too high. The moduli are Voigt's averages, an upper bound. Neighbours are counted within 1.32 times the cation's usual distance to its three nearest anions, and their means are over the cations. The mean bond length averages each kind of bond's median. The formation energy is from the elements' crystals and molecules, whose runs had their own cutoff and k-meshes, with no correction. The electrons' responses are plain r²SCAN's. The spectrum is of independent electrons on a finer mesh, with the empty bands raised by HSE06's shift. Tauc's line is fitted where α is 30,000 to 200,000 per cm, and no gap is given where it ends well below the cells' lowest transitions. The index is at 633 nm, from ε∞ in a finite field, with that spectrum's dispersion.", "check_against_measurements": {"summary": "Against measurements on dense films and bulk glasses of oxides and oxynitrides, this method's mean error, and its root-mean-square error in a change, were: density 1% low and 5% (45 cases); Young's modulus 18% low and 21% (29 cases); index 1% high and 3% (34 cases); dielectric constant κ 3% low and 37% (76 cases); Tauc gap 13% low and 23% (31 cases, and 1 with no value). Over amorphous materials of all sorts, they were 1% high and 2% for 50 bond lengths, and 1% high and 13% for 53 coordination numbers. No formation energy or thermal conductivity was compared.", "properties": {"density": {"bar": "met", "least_change_taken_as_resolved": "12%"}, "Young's modulus": {"bar": "missed, with an error in a change of 21% (23% among films), against a bar of 11% and 64% for predicting no change", "least_change_taken_as_resolved": "26%"}, "refractive index": {"bar": "missed, with an error in a change of 4.1% among films, against a bar of 3.5% and 19% for predicting no change", "least_change_taken_as_resolved": "7%"}, "dielectric constant κ": {"bar": "missed, with an error in a change of 37% (45% among films), against a bar of 15% and 90% for predicting no change", "least_change_taken_as_resolved": "57%"}, "Tauc gap": {"bar": "missed, with an error in a change of 23%, against a bar of 9% and 39% for predicting no change", "least_change_taken_as_resolved": "26%"}, "mean bond length": {"bar": "missed, with an error in a change of 2.7% among films, against a bar of 2% and 22% for predicting no change", "least_change_taken_as_resolved": "4%"}, "mean coordination number": {"bar": "missed, with an error in a change of 13% (15% among films), against a bar of 10% and 69% for predicting no change", "least_change_taken_as_resolved": "17%"}}}, "atoms_in_the_cell": {"Hf": 29, "O": 64, "Sr": 6}, "density_g_per_cm3": 8.349, "youngs_modulus_gpa": 126.787, "mean_coordination": 6.429, "mean_bond_length_angstrom": 2.198, "formation_energy_ev_per_atom": -3.697, "static_dielectric_constant": 18.646, "refractive_index": 2.001, "tauc_gap_ev": 5.592, "bulk_modulus_gpa": 113.008, "shear_modulus_gpa": 48.281, "electronic_dielectric_constant": 3.891, "hse06_gap_between_levels_at_gamma_ev": 5.244, "failures": [], "structure_from_the_learned_potential": {"cubic_cell_side_angstrom": 11.052, "positions_angstrom": {"Hf": [[5.482, 7.001, 6.207], [2.154, 2.471, 7.938], [0.212, 8.339, 6.043], [7.888, 1.151, 8.081], [5.401, 0.752, 6.37], [4.861, 7.192, 2.358], [4.995, 1.447, 9.597], [10.612, 7.18, 8.959], [0.304, 4.349, 5.93], [3.682, 9.3, 5.177], [10.393, 1.037, 5.107], [2.595, 2.399, 0.739], [8.53, 10.678, 2.452], [1.096, 6.95, 3.239], [7.008, 5.159, 1.932], [5.172, 4.038, 7.489], [7.672, 9.421, 6.184], [10.425, 9.016, 0.5], [2.868, 6.268, 7.725], [4.445, 5.223, 10.193], [1.59, 6.142, 0.223], [7.034, 2.242, 0.945], [2.955, 1.496, 4.57], [1.571, 10.359, 2.652], [8.49, 7.491, 3.505], [8.292, 6.221, 6.899], [10.626, 10.839, 8.13], [10.306, 0.958, 0.163], [4.651, 10.86, 1.434]], "O": [[8.948, 1.023, 3.856], [3.108, 4.343, 8.344], [5.467, 5.422, 3.206], [0.49, 3.578, 7.775], [9.667, 1.439, 6.927], [1.136, 0.494, 4.242], [7.044, 1.59, 10.006], [6.79, 3.247, 2.638], [7.829, 4.065, 0.397], [3.016, 6.716, 9.762], [5.956, 0.166, 8.255], [3.443, 0.058, 6.041], [0.18, 10.484, 10.208], [0.281, 5.89, 1.743], [9.482, 7.859, 6.902], [6.807, 7.937, 7.509], [3.648, 7.997, 6.862], [4.023, 5.419, 6.182], [9.022, 5.878, 8.664], [4.864, 2.124, 4.932], [3.575, 10.628, 3.436], [6.628, 0.217, 1.905], [4.645, 7.708, 4.352], [4.818, 1.92, 0.688], [5.63, 9.691, 5.807], [2.869, 6.547, 2.2], [9.272, 8.682, 2.09], [4.713, 10.649, 10.473], [8.924, 1.752, 1.39], [2.743, 2.471, 2.787], [5.387, 3.605, 9.502], [7.367, 7.346, 5.223], [0.554, 2.504, 0.533], [4.57, 8.922, 1.425], [0.536, 8.92, 8.047], [9.452, 4.929, 5.989], [2.893, 1.837, 9.836], [7.388, 0.427, 6.068], [0.845, 7.91, 10.54], [1.785, 8.653, 4.592], [2.525, 0.206, 1.112], [8.625, 5.455, 3.076], [1.309, 5.396, 4.491], [6.572, 5.175, 6.399], [10.534, 10.201, 6.025], [5.463, 5.997, 0.604], [4.254, 2.077, 7.639], [6.735, 2.635, 7.198], [1.004, 8.611, 1.945], [9.333, 8.099, 10.142], [2.861, 4.413, 0.269], [0.934, 6.484, 7.087], [9.636, 1.37, 9.365], [2.146, 2.846, 5.831], [6.938, 7.335, 2.229], [8.175, 9.517, 4.178], [8.84, 10.439, 0.336], [10.795, 10.894, 1.91], [10.461, 7.467, 4.352], [8.532, 10.227, 8.047], [1.302, 0.668, 7.901], [0.342, 5.517, 9.902], [10.663, 2.987, 4.648], [5.086, 5.993, 8.377]], "Sr": [[7.101, 9.194, 9.832], [7.628, 3.175, 4.899], [2.46, 9.753, 9.694], [10.273, 3.753, 2.372], [3.524, 4.511, 3.957], [9.727, 3.873, 9.587]]}}, "structure_relaxed_by_dft": {"cubic_cell_side_angstrom": 11.018, "positions_angstrom": {"Hf": [[5.464, 6.978, 6.176], [2.142, 2.466, 7.916], [0.213, 8.31, 6.015], [7.872, 1.146, 8.064], [5.401, 0.747, 6.336], [4.85, 7.174, 2.345], [4.974, 1.444, 9.554], [10.576, 7.151, 8.924], [0.315, 4.348, 5.927], [3.673, 9.281, 5.171], [10.352, 1.033, 5.106], [2.576, 2.392, 0.73], [8.503, 10.646, 2.449], [1.095, 6.923, 3.219], [6.992, 5.153, 1.916], [5.148, 4.012, 7.442], [7.671, 9.383, 6.175], [10.402, 8.973, 0.497], [2.86, 6.255, 7.7], [4.436, 5.21, 10.139], [1.594, 6.118, 0.218], [6.994, 2.227, 0.944], [2.938, 1.499, 4.561], [1.564, 10.323, 2.655], [8.469, 7.465, 3.495], [8.255, 6.197, 6.893], [10.595, 10.799, 8.12], [10.274, 0.948, 0.172], [4.625, 10.838, 1.443]], "O": [[8.92, 1.034, 3.841], [3.102, 4.331, 8.33], [5.483, 5.434, 3.238], [0.476, 3.564, 7.769], [9.643, 1.441, 6.927], [1.125, 0.503, 4.238], [7.025, 1.586, 9.971], [6.74, 3.244, 2.623], [7.81, 4.046, 0.393], [3.017, 6.712, 9.731], [5.928, 0.163, 8.221], [3.433, 0.074, 6.02], [0.192, 10.445, 10.181], [0.262, 5.881, 1.727], [9.449, 7.833, 6.883], [6.784, 7.903, 7.494], [3.618, 7.988, 6.838], [3.991, 5.401, 6.153], [8.987, 5.844, 8.652], [4.846, 2.149, 4.924], [3.568, 10.618, 3.427], [6.603, 0.214, 1.899], [4.617, 7.7, 4.325], [4.797, 1.914, 0.682], [5.619, 9.661, 5.777], [2.864, 6.511, 2.185], [9.255, 8.654, 2.092], [4.708, 10.616, 10.444], [8.886, 1.729, 1.389], [2.723, 2.467, 2.774], [5.376, 3.589, 9.458], [7.342, 7.327, 5.206], [0.543, 2.512, 0.527], [4.523, 8.901, 1.415], [0.543, 8.879, 8.016], [9.425, 4.922, 5.972], [2.875, 1.818, 9.797], [7.389, 0.416, 6.055], [0.841, 7.874, 10.49], [1.767, 8.653, 4.555], [2.512, 0.22, 1.105], [8.6, 5.432, 3.087], [1.317, 5.376, 4.47], [6.548, 5.154, 6.372], [10.481, 10.161, 6.011], [5.43, 5.958, 0.62], [4.235, 2.069, 7.605], [6.712, 2.616, 7.171], [1.025, 8.578, 1.916], [9.294, 8.057, 10.117], [2.866, 4.394, 0.253], [0.916, 6.446, 7.053], [9.609, 1.352, 9.342], [2.134, 2.861, 5.82], [6.927, 7.327, 2.193], [8.166, 9.487, 4.174], [8.817, 10.399, 0.333], [10.763, 10.851, 1.911], [10.425, 7.438, 4.334], [8.511, 10.186, 8.034], [1.306, 0.653, 7.847], [0.358, 5.487, 9.856], [10.623, 2.981, 4.657], [5.06, 5.985, 8.325]], "Sr": [[7.065, 9.167, 9.824], [7.619, 3.202, 4.871], [2.472, 9.695, 9.665], [10.239, 3.729, 2.389], [3.535, 4.492, 3.929], [9.701, 3.851, 9.585]]}}, "run_times": ["melt and quench on the learned potential PET-MAD-S 1.6 (with VASP's single points, to correct its pressure), 6 runs (99 to 102 atoms): 3,892 to 6,742 s each on 4 vCPUs (AMD EPYC, Intel Xeon).", "r²SCAN+rVV10 relaxation in VASP, 6 runs (99 to 102 atoms): 213 to 1,034 s each on 16 vCPUs (AMD EPYC, Intel Xeon).", "r²SCAN response to a field in VASP, 4 runs (99 to 102 atoms): 940 to 4,740 s each on 16 vCPUs (AMD EPYC, Intel Xeon).", "r²SCAN+rVV10 force constants in VASP, 4 runs (99 to 102 atoms): 525 to 1,804 s each on 16 vCPUs (AMD EPYC, Intel Xeon).", "r²SCAN+rVV10 elastic constants in VASP, 6 runs (99 to 102 atoms): 926 to 1,604 s each on 16 vCPUs (AMD EPYC, Intel Xeon).", "HSE06 levels in VASP, 4 runs (99 to 102 atoms): 108 to 294 s each on 16 vCPUs (AMD EPYC, Intel Xeon).", "r²SCAN optical spectrum in VASP, 4 runs (99 to 102 atoms): 468 to 773 s each on 16 vCPUs (AMD EPYC, Intel Xeon)."]}